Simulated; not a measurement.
{"formula": "CaSe", "space_group": "R3m", "property": "refractive index and optical absorption", "method": {"name": "r²SCAN+rVV10 by independent particles, moved to HSE06's gap, without excitons, local fields, phonons or spin–orbit coupling", "program": "dft", "known_error": "In our tests on 54 crystals with direct gaps over 1.2 eV, it missed the refractive index measured below the gap by 3% on average, while Abbe numbers were about a quarter too high, and absorption near the edge was often only half the measured."}, "notes": ["The onsets share the error of HSE06's gap. In our tests on 150 semiconductors to which it gave 1 to 4 eV, HSE06 missed the measured gap by 0.3 eV on average, and was up to about 1 eV too narrow in ionic ones.", "The remaining notes are on the crystal's structure and ground state.", "The gap in r²SCAN+rVV10 is typically 20 to 30% too narrow, by our tests."], "caution": "Some of these results are doubtful; see the notes after them.", "structure": {"cell": {"a": 4.1, "c": 21.521}, "sites": [["Ca", "3a", 0, 0, 0], ["Ca", "3a", 0, 0, 0.1693], ["Se", "3a", 0, 0, 0.4161], ["Se", "3a", 0, 0, 0.5863]], "relaxed_in": "r²SCAN+rVV10", "starting_structure": "a calculated one from the Alexandria database"}, "values": {"refractive_index_at_long_wavelengths": 2.26, "electronic_permittivity": 5.11, "refractive_index_at_589_nm": 2.38, "refractive_index_at_589_nm_by_polarisation": {"across c": 2.34, "along c": 2.44}, "birefringence_at_long_wavelengths": 0.078, "birefringence_at_589_nm": 0.098, "abbe_number": 15, "onset_of_direct_absorption_at_1_per_μm_eV": 3.79, "onset_above_band_gap_eV": 0.66, "onset_of_direct_absorption_at_10_per_μm_eV": 3.9, "direct_absorption_at_589_nm_per_μm": 0, "efficiency_of_an_ideal_solar_cell_0.5_μm_thick_by_direct_absorption_percent": 0.2}, "measured": ["Measured on CaSe (rock-salt, Fm-3m): electronic permittivity 5.1.", "Measured on CaSe (rock-salt, Fm-3m): electronic permittivity 5.04.", "Measured on CaSe (Fm-3m): refractive index 2.292 (at 555 nm).", "Measured on CaSe (B1, Fm-3m): refractive index 2.274 (at 589 nm)."], "ground_state": {"method": "r²SCAN+rVV10", "program": "dft", "energy_above_hull_meV_per_atom": 110, "magnetic_order": "none"}, "notes_on_the_results": {"notes": ["Every transition is moved up by 0.52 eV, which makes the least direct gap 3.79 eV, as in HSE06. The band gap in HSE06 is 3.12 eV, and without phonons nothing is absorbed between the two.", "The transition across r²SCAN+rVV10's least direct gap, at Γ, is allowed: its Kane energy 2|p|²/m is 5.22 eV, as a mean over polarisations (0.00 across c and 16 along c).", "The polarisations' onsets lie close together: their spread, from where one reaches 1 per μm to where all do, is 0.07 eV.", "Up to 11 eV, the mean ε₂, smoothed by 0.1 eV, has peaks of 5.4 at 4.8 eV and 8.5 at 5.8 eV.", "Sunlight (AM1.5G) offers 1.3 mA/cm² above the band gap of 3.12 eV, of which a film 500 nm thick on a mirror, with no reflection at its front, absorbs 0.1 by direct transitions. With only the radiative loss of a perfect absorber with that gap, a film's efficiency would be 0.2%. With so indirect a gap a real film also absorbs with a phonon's help, as silicon does, and could be far more efficient.", "Spin–orbit coupling, which is left out, narrows the least direct gap by 0.07 eV, and may move the onsets by as much.", "The remaining notes are on the crystal's structure and ground state.", "The crystal lies 110 meV per atom above another structure of this formula, a measured one (COD 9008607) in space group Fm-3m."]}, "run_times": {"this_property": ["HSE06 single point with band energies (4 atoms, 108 k-points, bands at 3 k-points): 9 s on 16 vCPUs (AMD EPYC).", "r²SCAN+rVV10 single point with independent-particle optics (4 atoms, 196 k-points, 56 bands, k·p interpolation between the k-points): 18 s on 4 vCPUs (Intel Xeon).", "r²SCAN+rVV10 single point with independent-particle optics (4 atoms, 196 k-points, 1 k-point for the optics, 19 empty bands): 17 s on 4 vCPUs (Intel Xeon).", "Together these used 4.7 vCPU-minutes."]}}